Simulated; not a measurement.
{"formula": "CuZn2MnSe4", "space_group": "I-42m", "property": "phonon spectrum", "method": {"name": "harmonic phonons by finite displacements in r²SCAN", "program": "The DFT code for the forces and phonopy 4.13 for the interpolation, with our own scripts for the force constants and sums", "known_error": "In our tests on crystals that r²SCAN makes magnetic metals, the highest optical frequency at Γ, without any longitudinal shift, was typically 4% from the measured one and at worst 19% (12 crystals), but it gave a stable ferromagnet (hcp Co) a large imaginary mode in two programs."}, "notes": ["The force constants are from frozen waves at 4 distinct wavevectors, on a superlattice that is at least 11 Å across.", "The electrons are smeared by 0.15 eV, which weakens any anomaly that comes from the Fermi surface.", "The sums over the modes are given whether or not the crystal survives to each temperature, and leave out anharmonicity, thermal expansion, the electrons' part and the spins' part.", "The k-points can move a metal's low modes far: in our tests a denser mesh raised one by half in one metal, and made a large imaginary one real in another.", "An instability that the Fermi surface causes between the calculated wavevectors could be missed, as could a weak one to a uniform strain.", "The Debye temperature is that of a Debye spectrum with the same mean frequency, and can lie far from the usual one, which rests on the sound waves.", "The dispersion's lines are in the reciprocal axes of the conventional cell, and run from Γ up to the wave that doubles the primitive cell. A point with * is interpolated, which is least sure for the lowest branches, and can make a real mode imaginary.", "Wavevectors q are in the reciprocal axes of the conventional cell.", "The remaining notes are on the crystal's structure and ground state.", "Without a U, r²SCAN can turn an insulating sulfide or selenide with moments into a metal, as r²SCAN did GaV₄S₈ in our tests, though most such metals had no gap in HSE06 either.", "r²SCAN can give a metal moments that are too large, or that the real one lacks, and can choose the wrong order."], "caution": "The crystal's structure or ground state is in some doubt; see the notes after the results.", "structure": {"cell": {"a": 5.593, "c": 11.507}, "sites": [["Cu", "2a", 0, 0, 0], ["Zn", "4d", 0, 0.5, 0.25], ["Mn", "2b", 0, 0, 0.5], ["Se", "8i", 0.2436, 0.2436, 0.1247]], "relaxed_in": "r²SCAN", "starting_structure": "a calculated one from the Alexandria database"}, "values": {"has_imaginary_modes": false, "highest_frequency_cm-1": 243, "optical_frequencies_at_gamma_cm-1": [71, 71, 74, 82, 82, 94, 168, 169, 169, 179, 187, 188, 201, 201, 205, 206, 206, 214, 231, 231, 237], "frequencies_at_zone_boundary_cm-1": {"q = (1/2, 1/2, 0)": [48, 49, 51, 55, 56, 59, 75, 91, 134, 139, 151, 156, 188, 191, 196, 199, 201, 202, 204, 209, 216, 232, 234, 237], "q = (1/2, 0, 1/2)": [49, 52, 62, 65, 72, 74, 88, 89, 116, 120, 154, 156, 177, 189, 194, 202, 203, 205, 207, 210, 211, 229, 236, 237], "q = (0, 0, 1)": [51, 51, 61, 61, 68, 68, 70, 78, 105, 116, 175, 175, 180, 180, 199, 199, 204, 204, 204, 211, 214, 231, 231, 243]}, "dispersion_cm-1": {"(ζ, 0, 0)": {"ζ = 0": [0, 0, 0, 71, 71, 74, 82, 82, 94, 168, 169, 169, 179, 187, 187, 201, 201, 205, 206, 206, 214, 231, 231, 237], "ζ = 1/4*": [29, 36, 55, 64, 74, 76, 78, 85, 91, 155, 156, 171, 182, 185, 188, 202, 202, 204, 207, 208, 214, 231, 234, 236], "ζ = 1/2*": [51, 52, 59, 62, 79, 81, 82, 87, 107, 135, 137, 167, 174, 187, 195, 202, 203, 203, 208, 210, 211, 229, 236, 237], "ζ = 3/4*": [53, 55, 61, 63, 68, 71, 74, 83, 117, 120, 150, 173, 174, 188, 200, 202, 203, 203, 207, 208, 212, 230, 234, 240], "ζ = 1": [51, 51, 61, 61, 68, 68, 70, 78, 105, 116, 175, 175, 180, 180, 199, 199, 204, 204, 204, 211, 214, 231, 231, 243]}, "(ζ, ζ, 0)": {"ζ = 0": [0, 0, 0, 71, 71, 74, 82, 82, 94, 168, 169, 169, 179, 187, 187, 201, 201, 205, 206, 206, 214, 231, 231, 237], "ζ = 1/8*": [16, 24, 43, 68, 70, 76, 79, 84, 92, 160, 162, 172, 184, 185, 186, 201, 202, 204, 206, 208, 214, 232, 232, 236], "ζ = 1/4*": [31, 48, 59, 67, 67, 77, 80, 85, 91, 151, 156, 167, 181, 187, 190, 201, 202, 204, 205, 211, 212, 232, 232, 236], "ζ = 3/8*": [43, 51, 58, 63, 63, 64, 68, 93, 113, 150, 154, 156, 185, 189, 194, 201, 203, 203, 203, 209, 215, 232, 234, 237], "ζ = 1/2": [48, 49, 51, 55, 56, 59, 75, 91, 134, 139, 151, 156, 188, 191, 196, 199, 201, 202, 204, 209, 216, 232, 234, 237]}, "(0, 0, ζ)": {"ζ = 0": [0, 0, 0, 71, 71, 74, 82, 82, 94, 168, 169, 169, 179, 187, 187, 201, 201, 205, 206, 206, 214, 231, 231, 237], "ζ = 1/4*": [17, 17, 29, 70, 70, 73, 79, 79, 91, 169, 170, 170, 174, 179, 197, 200, 200, 206, 206, 206, 214, 231, 231, 237], "ζ = 1/2*": [32, 32, 58, 68, 68, 72, 75, 75, 86, 155, 172, 172, 175, 179, 200, 200, 203, 205, 205, 208, 214, 231, 231, 240], "ζ = 3/4*": [44, 44, 64, 64, 70, 70, 71, 80, 86, 134, 174, 174, 178, 180, 199, 199, 204, 204, 204, 210, 214, 231, 231, 242], "ζ = 1": [51, 51, 61, 61, 68, 68, 70, 78, 105, 116, 175, 175, 180, 180, 199, 199, 204, 204, 204, 211, 214, 231, 231, 243]}}, "density_of_states": {"bin_width_cm-1": 20, "percent_of_modes": [0, 2, 10, 16, 7, 2, 3, 8, 5, 11, 25, 12, 0]}, "mean_frequency_cm-1": 149, "mean_frequency_by_element_cm-1": {"Cu": 132, "Zn": 142, "Mn": 174, "Se": 151}, "debye_temperature_of_the_mean_frequency_K": 286, "widest_gap_cm-1": 13, "branch_groups": [{"branches": 21, "range_cm-1": [0, 216], "kinetic_energy_percent": {"Se": 51, "Zn": 29, "Cu": 14}}, {"branches": 3, "range_cm-1": [229, 243], "kinetic_energy_percent": {"Mn": 58, "Se": 42}}], "zero_point_energy_meV_per_atom": 27.7, "vibrational_free_energy_meV_per_atom": {"50 K": 27, "100 K": 22, "200 K": -1, "298 K": -34, "600 K": -180, "1000 K": -433}, "vibrational_entropy_J_per_K_mol_atoms": {"50 K": 5.3, "100 K": 14.1, "200 K": 28.0, "298 K": 37.2, "600 K": 54.2, "1000 K": 66.8}, "isochoric_heat_capacity_J_per_K_mol_atoms": {"50 K": 8.7, "100 K": 16.9, "200 K": 22.3, "298 K": 23.7, "600 K": 24.6, "1000 K": 24.8}, "isochoric_specific_heat_at_298_K_J_per_g_K": 0.336, "mean_on_site_force_constant_N_per_m": {"Cu": 79, "Zn": 93, "Mn": 117, "Se": 126}, "rms_displacement_along_one_axis_at_298_K_Å": {"Cu": 0.128, "Zn": 0.122, "Mn": 0.117, "Se": 0.109}, "rms_displacement_along_one_axis_at_0_K_Å": {"Cu": 0.052, "Zn": 0.05, "Mn": 0.05, "Se": 0.044}, "rms_displacement_by_axis_at_298_K_Å": {"Cu": {"c": 0.116, "perpendicular to c": 0.133}, "Zn": {"c": 0.123, "perpendicular to c": 0.122}, "Mn": {"c": 0.109, "perpendicular to c": 0.121}, "Se": {"c": 0.109, "perpendicular to c": 0.109}}}, "ground_state": {"method": "r²SCAN", "program": "dft", "energy_above_hull_meV_per_atom": 39, "magnetic_order": "ferromagnetic"}, "notes_on_the_results": {"notes": ["The zone's boundary is listed only where a wave doubles the cell. The softest mode there has 48% of its kinetic energy on Se, 32% on Zn and 14% on Cu.", "The forces are those of its calculated ferromagnetic order at 0 K.", "The remaining notes are on the crystal's structure and ground state.", "The Mn ions lie on a symmetry axis and, by a rough count from the net moment, may have their d level partly filled. Uniform strains that split it led to no clearly lower state, but no run started from a Jahn–Teller distortion that alternates from ion to ion. So r²SCAN could have missed a gap that needs such a distortion, or an order of the orbitals or charges."]}, "run_times": {"this_property": ["r²SCAN single point (8 atoms, 600 k-points, spin-polarised): 66 s on 4 vCPUs (AMD EPYC).", "r²SCAN single point, 34 runs (spin-polarised): from 42 s (8 atoms, 600 k-points) to 4.5 min (16 atoms, 300 k-points) on 16 vCPUs, summing to 65 min.", "phonopy, phonon spectrum and thermal properties from given force constants (8 atoms): 1 s on 4 vCPUs (Intel Xeon).", "phonopy, phonon density of states from given force constants (8 atoms): 2 s on 4 vCPUs (Intel Xeon).", "phonopy, phonon dispersion from given force constants (8 atoms): 1 s on 4 vCPUs (Intel Xeon).", "Together these used 18 vCPU-hours."]}}